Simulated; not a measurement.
{"formula": "ScTi5In2", "space_group": "Amm2", "property": "a calculation that gave no result", "of": {"calculation": "magnetocrystalline anisotropy", "settings": {"functional": "r2SCAN", "self-consistent": false}}, "method": {"name": "magnetocrystalline anisotropy, for the crystal as relaxed in r²SCAN", "program": "dft"}, "notes": ["The remaining notes are on the crystal's structure and ground state.", "r²SCAN can give a metal moments that are too large, or that the real one lacks, and can choose the wrong order."], "structure": {"cell": {"a": 4.876, "b": 5.913, "c": 10.791}, "sites": [["Sc", "2a", 0, 0, 0], ["Ti", "2b", 0.5, 0, 0.3562], ["Ti", "4d", 0, 0.237, 0.2518], ["Ti", "4e", 0.5, 0.2594, 0.611], ["In", "2a", 0, 0, 0.5122], ["In", "2b", 0.5, 0, 0.8462]], "relaxed_in": "r²SCAN", "starting_structure": "a calculated one from the Open Quantum Materials Database"}, "ground_state": {"method": "r²SCAN", "program": "dft", "energy_above_hull_meV_per_atom": 39, "magnetic_order": "ferromagnetic"}, "notes_on_the_results": {"notes": ["The anisotropy is not settled, since the spins' response to spin–orbit coupling could not be solved.", "The remaining notes are on the crystal's structure and ground state.", "The search of magnetic orders also led to another form, with space group Pm and 19.34 Å³ per atom, which is 8 meV per atom lower, and which the energy above the hull doesn't count."]}, "run_times": {"this_calculation": ["r²SCAN single point with force-theorem magnetic anisotropy, stopped by an error (8 atoms, 256 k-points, spin-polarised): 65 s on 16 vCPUs (Intel Xeon)."]}}